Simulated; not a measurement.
{"formula": "Gd3TaO7", "space_group": "C222_1", "property": "altermagnetism and spin splitting", "method": {"name": "r²SCAN", "program": "dft", "known_error": "Its classing of a given order agreed with a second analysis for all 137 antiferromagnets in our tests, and r²SCAN overstated the largest splitting by 40% in the one metal that we set against photoemission (Yang et al., arXiv:2405.12575)."}, "notes": ["These values belong to the calculated collinear order, which may well not be the real one, and another order would have others.", "A mean splitting is over a k-mesh with points where symmetry allows no splitting, which in our tests made it typically 5% too low, and can hide most of a small one.", "The remaining notes are on the crystal's structure and ground state.", "In a wide-gap oxide of Ti, V, Nb, Ta, Mo or W, the gap in r²SCAN is typically 0 to 15% below the measured edge of absorption, by our tests.", "r²SCAN can choose the wrong magnetic order, or give one to a crystal that really has none."], "caution": "Some of these results are doubtful; see the notes after them.", "structure": {"cell": {"a": 7.589, "b": 10.627, "c": 7.524}, "sites": [["Gd", "4a", 0.0319, 0, 0], ["Gd", "8c", 0.233, 0.2678, 0.758], ["Ta", "4a", 0.5018, 0, 0], ["O", "4b", 0, 0.1288, 0.25], ["O", "4b", 0, 0.563, 0.25], ["O", "4b", 0, 0.8614, 0.25], ["O", "8c", 0.1783, 0.3727, 0.0414], ["O", "8c", 0.2027, 0.3781, 0.4759]], "relaxed_in": "r²SCAN", "starting_structure": "a calculated one from the Alexandria database"}, "values": {"is_altermagnet": true, "largest_spin_moment_within_a_sphere_μB": 6.87, "wave_type": "d", "mean_splitting_in_the_top_1_eV_of_filled_states_eV": 0.011, "mean_splitting_in_the_bottom_1_eV_of_empty_states_eV": 0.007, "largest_splitting_in_those_filled_states_eV": 0.086, "is_clearly_below_other_sorts_of_order": false, "best_other_order_less_best_altermagnet_meV_per_magnetic_atom": 0.1}, "ground_state": {"method": "r²SCAN", "program": "dft", "energy_above_hull_meV_per_atom": 0, "magnetic_order": "antiferromagnetic", "kind_of_order_is_decided_in_this_method": false}, "notes_on_the_results": {"notes": ["In the calculated order, spins are opposed in all of the Gd2–Gd2 pairs at 3.54 Å and in none of the Gd1–Gd2 pairs at 3.61 Å. An element's sites are numbered as they come in the structure. The real crystal's pattern can be another.", "It is an altermagnet, of d-wave type. No translation or inversion takes one spin's atoms to the other's, but a twofold rotation does. So the two spins' bands are split, with a sign that changes across two surfaces through Γ. Of the orders that were searched, the best that isn't an altermagnet lies within 0.5 meV per Gd of it, which is too close to rank. That compares the best order of each sort on the structure and k-points of the search's rougher runs, and so leaves out what each gains by relaxing. An order that alternates from cell to cell is no altermagnet. For each of the 5 distinct ways to double the cell, the one that is most like this order was also run, with no atom moved from this order's own relaxed structure. The lowest of those, which alternates across the (010) planes, lies within 0.5 meV per Gd of it, which is too close to rank. The energy that is given for the best other order counts the lowest of the doubled cells too.", "The splittings leave out spin–orbit coupling, and are between each band and the same band of the other spin at its k-point. The largest splitting found in the top 1 eV of the filled states is 0.086 eV, between −0.73 and −0.64 eV from the valence top, at a point near k = (0, 0.67, 0.25). Bands are paired in order of energy, which understates a splitting where they cross. Here k is in the reciprocal axes of the conventional cell.", "The remaining notes are on the crystal's structure and ground state.", "The magnetic order is undecided, since the lowest states are too close to rank with confidence.", "The gap depends on the order: in r²SCAN and on the same k-points, another state, with a net moment of 7.0 μB per formula unit, has a gap that is 0.19 eV narrower."]}, "run_times": {"this_property": ["r²SCAN single point, 6 runs (spin-polarised): from 21 s (22 atoms, 64 k-points) to 1.8 min (44 atoms, 32 k-points) on 16 vCPUs (AMD EPYC), summing to 6.4 min."]}}